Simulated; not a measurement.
{"formula": "MnNiIr2", "space_group": "I-4m2", "property": "magnetic moments under pressure", "method": {"name": "r²SCAN, from cells of slightly less and more volume with the shape and atoms relaxed, at 0 K", "program": "dft", "known_error": "In our tests of r²SCAN on three strongly magnetic metals, the net moment's fall with pressure was within 12% of the measured one in two of them, but three times too small in YFe₂, and in 29 crystals whose d ln m/d ln V was 1 or more, another meta-GGA found no magnetic order in half, and typically differed by a factor of two in the rest."}, "notes": ["The values leave out spin–orbit coupling.", "The remaining notes are on the crystal's structure and ground state.", "r²SCAN can give a metal moments that are too large, or that the real one lacks, and can choose the wrong order."], "structure": {"cell": {"a": 3.697, "c": 7.645}, "sites": [["Mn", "2a", 0, 0, 0], ["Ni", "2c", 0, 0.5, 0.25], ["Ir", "2b", 0, 0, 0.5], ["Ir", "2d", 0, 0.5, 0.75]], "relaxed_in": "r²SCAN", "starting_structure": "a calculated one from the Alexandria database"}, "values": {"log_moment_slope_with_log_volume": 0.95, "hydrostatic_bulk_modulus_GPa": 253}, "ground_state": {"method": "r²SCAN", "program": "dft", "energy_above_hull_meV_per_atom": 59, "magnetic_order": "antiferromagnetic"}, "notes_on_the_results": {"notes": ["With 2% less and more volume (steps of 0.02 in ln V), and the shape and atoms relaxed, in the same magnetic order, the pressure changes by +5.31 and −4.80 GPa, which is a bulk modulus of 253 GPa. Each 1% of volume changes a by 0.35% and c by 0.30%.", "The integral of the spin density's size, which is 1.08 μB per atom, changes by −1.92% when squeezed and by +1.87% when stretched, so d ln m/d ln V is 0.95."]}, "run_times": {"this_property": ["r²SCAN relaxation in a fixed cell, 7 runs (8 atoms, 968 k-points, spin-polarised, 1 step): 13 to 35 s each on 16 vCPUs (Intel Xeon), summing to 2.7 min."]}}